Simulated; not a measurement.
{"formula": "C6H3Li2N3O7", "space_group": "P2_1", "property": "dielectric response", "method": {"name": "r²SCAN perturbation theory for the field, and r²SCAN+rVV10 finite displacements for the vibrations, at 0 K", "program": "dft"}, "notes": ["Any group that turns in the real crystal, and would add to the static permittivity, is held here in one orientation.", "The indices and the reflectance, at normal incidence, hold well below the gap and above the vibrations, and the polarisability is by Clausius and Mossotti's relation. A single permittivity is a mean over directions, and the single index and the reflectance follow from the mean electronic permittivity. The principal indices are listed lowest first, and the birefringence is their spread.", "Tensors have x along a and y in the plane of a and b, and a Born tensor is that of the atom at its site's listed position, with a row for each direction of the field. An element's sites are numbered in the structure's order.", "The listed frequencies are harmonic, at Γ and transverse, with each degenerate set given once. Stability away from Γ wasn't calculated.", "The static permittivity is for a cell that keeps its shape, so it leaves out any part from a piezoelectric strain.", "The remaining notes are on the crystal's structure and ground state.", "The gap in r²SCAN+rVV10 is typically 20 to 30% too narrow, by our tests."], "caution": "Some of these results are doubtful; see the notes after them.", "values": {"static_permittivity": 5.04, "electronic_permittivity": 2.64, "ionic_permittivity": 2.4, "refractive_index": 1.62, "principal_refractive_indices": [1.486, 1.651, 1.727], "birefringence": 0.241, "reflectance_below_the_gap": 0.057, "electronic_polarisability_Å3_per_formula_unit": 18.0, "static_permittivity_tensor": [[3.84, 0, -0.19], [0, 7.46, 0], [-0.19, 0, 3.82]], "electronic_permittivity_tensor": [[2.54, 0, -0.38], [0, 2.73, 0], [-0.38, 0, 2.65]], "born_charges_e": [{"site": "Li1", "mean": 1.21, "tensor": [[1.11, 0.06, -0.09], [0.03, 1.46, -0.14], [0.05, 0.05, 1.06]]}, {"site": "Li2", "mean": 1.21, "tensor": [[1.14, -0.06, 0.02], [0.21, 1.47, -0.01], [-0.11, 0.1, 1.0]]}, {"site": "C1", "mean": -0.03, "tensor": [[-0.01, 0.21, 0.14], [0.02, 0.01, 0.23], [0.31, -0.09, -0.09]]}, {"site": "C2", "mean": 0.01, "tensor": [[0.05, -0.14, 0.29], [0.1, 0.03, -0.1], [0.15, 0.24, -0.05]]}, {"site": "C3", "mean": 1.76, "tensor": [[1.55, -0.48, -0.85], [-0.87, 2.07, -0.26], [-0.8, -0.39, 1.66]]}, {"site": "C4", "mean": 0.16, "tensor": [[-0.04, -0.4, -0.02], [-0.07, 0.23, 0.12], [0.2, 0.56, 0.29]]}, {"site": "C5", "mean": 0.11, "tensor": [[0.27, 0.4, 0.08], [0.01, 0.08, -0.1], [-0.16, -0.57, -0.01]]}, {"site": "C6", "mean": 1.7, "tensor": [[1.24, 0.04, -0.9], [-0.02, 2.48, -0.51], [-0.92, -0.13, 1.37]]}, {"site": "O1", "mean": -1.29, "tensor": [[-0.93, -0.44, 0.12], [-0.58, -2.0, -0.24], [0.11, -0.32, -0.96]]}, {"site": "O2", "mean": -1.09, "tensor": [[-1.84, 0.2, -0.1], [0.21, -0.73, -0.17], [-0.12, -0.16, -0.7]]}, {"site": "O3", "mean": -1.31, "tensor": [[-0.78, 0.03, 0.16], [0.14, -2.31, 0.13], [0.22, -0.06, -0.86]]}, {"site": "O4", "mean": -1.31, "tensor": [[-1.29, 0.37, 0.66], [0.79, -1.45, -0.1], [0.53, 0.01, -1.21]]}, {"site": "O5", "mean": -1.35, "tensor": [[-1.1, -0.03, 0.58], [-0.17, -1.67, 0.67], [0.52, 0.28, -1.26]]}, {"site": "O6", "mean": -1.08, "tensor": [[-1.07, 0.3, 0.4], [0.41, -1.01, -0.75], [0.45, -0.61, -1.15]]}, {"site": "O7", "mean": -1.06, "tensor": [[-1.08, -0.13, -0.48], [-0.26, -0.84, -0.66], [-0.55, -0.51, -1.26]]}, {"site": "N1", "mean": -0.39, "tensor": [[-0.28, -0.05, -0.08], [0.03, -0.54, -0.15], [-0.04, 0.02, -0.33]]}, {"site": "N2", "mean": -0.37, "tensor": [[-0.37, 0, -0.09], [-0.13, -0.5, 0.05], [-0.08, 0.01, -0.24]]}, {"site": "N3", "mean": 1.97, "tensor": [[2.6, -0.37, 0.12], [-0.32, 1.21, 1.43], [0.18, 1.15, 2.08]]}, {"site": "H1", "mean": 0.14, "tensor": [[0.16, 0.01, -0.02], [0, 0.17, -0.03], [-0.02, -0.09, 0.09]]}, {"site": "H2", "mean": 0.87, "tensor": [[0.5, -0.35, 0.05], [-0.53, 1.68, -0.28], [0.07, -0.18, 0.43]]}, {"site": "H3", "mean": 0.14, "tensor": [[0.15, -0.02, 0.01], [0.03, 0.15, 0.02], [0.01, 0.02, 0.12]]}], "infrared_active_frequencies_cm-1": [34, 47, 57, 64, 77, 88, 96, 99, 101, 106, 107, 113, 120, 122, 133, 133, 143, 148, 152, 153, 157, 164, 165, 180, 180, 211, 217, 243, 244, 306, 312, 343, 345, 355, 358, 369, 372, 380, 387, 391, 392, 397, 411, 424, 426, 429, 448, 448, 454, 465, 469, 487, 517, 520, 532, 624, 628, 638, 649, 687, 691, 726, 727, 728, 729, 769, 769, 772, 773, 818, 820, 840, 846, 859, 859, 890, 892, 916, 916, 1019, 1020, 1085, 1091, 1092, 1102, 1102, 1118, 1127, 1164, 1210, 1210, 1234, 1234, 1263, 1268, 1286, 1287, 1383, 1384, 1391, 1392, 1408, 1409, 1444, 1454, 1458, 1464, 1470, 1522, 1579, 1579, 1585, 1585, 1641, 1642, 1752, 1754, 1759, 1760, 3167, 3168, 3196, 3196], "permittivity_that_each_adds": [0.01, 0.03, 0.05, 0.01, 0.01, 0.01, 0.14, 0.0, 0.0, 0.06, 0.01, 0.0, 0.0, 0.01, 0.02, 0.0, 0.12, 0.0, 0.0, 0.05, 0.0, 0.0, 0.0, 0.02, 0.02, 0.01, 0.04, 0.0, 0.01, 0.0, 0.0, 0.07, 0.01, 0.57, 0.03, 0.07, 0.01, 0.14, 0.0, 0.0, 0.05, 0.01, 0.01, 0.07, 0.11, 0.11, 0.01, 0.01, 0.0, 0.01, 0.04, 0.0, 0.0, 0.01, 0.01, 0.01, 0.0, 0.02, 0.0, 0.0, 0.0, 0.0, 0.0, 0.0, 0.0, 0.01, 0.0, 0.0, 0.0, 0.01, 0.0, 0.01, 0.01, 0.0, 0.0, 0.0, 0.01, 0.0, 0.0, 0.0, 0.0, 0.09, 0.0, 0.01, 0.0, 0.0, 0.0, 0.02, 0.0, 0.0, 0.0, 0.0, 0.01, 0.0, 0.0, 0.0, 0.0, 0.0, 0.02, 0.04, 0.0, 0.0, 0.0, 0.04, 0.0, 0.01, 0.03, 0.02, 0.01, 0.0, 0.0, 0.0, 0.0, 0.02, 0.0, 0.0, 0.0, 0.0, 0.0, 0.0, 0.0, 0.0, 0.0], "other_optical_frequencies_cm-1": [], "highest_polar_longitudinal_frequency_cm-1": 3196}, "structure": {"cell": {"a": 4.637, "b": 15.447, "c": 5.984, "beta": 96.22}, "sites": [["Li", "2a", 0.1692, 0, 0.3032], ["Li", "2a", 0.2663, 0.9301, 0.8617], ["C", "2a", -0.0008, 0.261, 0.0615], ["C", "2a", 0.1037, 0.1764, 0.1024], ["C", "2a", 0.0597, 0.3234, 0.8754], ["C", "2a", 0.1444, 0.6689, 0.5857], ["C", "2a", 0.2541, 0.7518, 0.6304], ["C", "2a", 0.2954, 0.1227, 0.9631], ["O", "2a", 0.0812, 0.8911, 0.1407], ["O", "2a", -0.0097, 0.4705, 0.4049], ["O", "2a", 0.3112, 0.0446, 1.0066], ["O", "2a", 0.2507, 0.3038, 0.744], ["O", "2a", 0.4282, 0.1602, 0.8147], ["O", "2a", 0.3659, 0.4154, 0.2729], ["O", "2a", 0.4146, 0.491, 0.5815], ["N", "2a", -0.0278, 0.6321, 0.7203], ["N", "2a", 0.1824, 0.7961, 0.8049], ["N", "2a", 0.2616, 0.4588, 0.4197], ["H", "2a", 0.2006, 0.6321, 0.4426], ["H", "2a", 0.3428, 0.2367, 0.7814], ["H", "2a", 0.4002, 0.7832, 0.5257]], "relaxed_in": "r²SCAN+rVV10", "starting_structure": "a measured one from the Crystallography Open Database"}, "ground_state": {"method": "r²SCAN+rVV10", "program": "dft", "energy_above_hull_meV_per_atom": 351, "magnetic_order": "none"}, "notes_on_the_results": {"notes": ["Of the 2.40 that the ions add to the mean permittivity, 0.57 comes from the vibration at 355 cm⁻¹ (kinetic energy 40% O, 35% Li and 12% C). The lowest vibration that adds 0.1 or more is at 96 cm⁻¹ (58% O, 25% C and 12% N), and adds 0.14. The polar vibrations' mean frequency, weighted by what each adds and taken over inverse squares, is 216 cm⁻¹. That leaves out those under 64 cm⁻¹, which together add only 0.09.", "The lowest optical vibration's kinetic energy is 55% O, 25% C and 15% N, and the highest one's 91% H.", "The lowest vibration at Γ, at 34 cm⁻¹, is too near zero to tell whether the crystal would distort.", "A proton lies in a short hydrogen bond, which harmonic vibrations describe poorly.", "The remaining notes are on the crystal's structure and ground state.", "Its volume ends 5% smaller than in the measured structure from which it began."], "on_the_method": {"known_error": "In our tests against measurements, in r²SCAN, electronic permittivities of main-group and closed-shell compounds were typically 4% too high (65 crystals), and static ones under 20 were 4% off (85, mostly measured at room temperature), but no tested crystal was molecular or hydrogen-bonded."}}, "run_times": {"this_property": ["r²SCAN+rVV10 finite-difference Γ-point phonons with their ground state (42 atoms, 20 k-points): 12 min on 16 vCPUs (Intel Xeon).", "r²SCAN DFPT permittivity and Born charges with their ground state (42 atoms, 20 k-points, further k-points of its own for the field's response): 18 s on 16 vCPUs (Intel Xeon).", "Together these used 3.3 vCPU-hours."]}}